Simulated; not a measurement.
{"formula": "LaZrNi8B2", "space_group": "P6/mmm", "property": "orbital make-up of the electronic states", "method": {"name": "r²SCAN, with Löwdin's projections of the states", "program": "our DFT code", "known_error": "In our tests on 61 crystals, our DFT code and VASP agreed within 0.05 eV on a centre and 1 point on a share nine times in ten, but another choice of orbitals often changes a share by 10 to 60% of itself, and typically moves a centre by 0.1 eV, or by 0.3 for an early metal's d and 0.7 for a metal's p."}, "notes": ["Our DFT code projects the states on free atoms' orbitals, made orthogonal by Löwdin's method, and our own script averages over energy, so counts and shares are approximate.", "A shell's centre is the mean energy of the middle 80% of its filled states, over all its element's atoms, and its marks are the means around their 10% and 90% points. Its count includes its share of the bonds, so a formally empty shell has one too.", "Energies are from the Fermi level, and states are counted down to −12 eV, or −17 for La 5d, Zr 4d and B 2p. A shell may have gaps between its marks, so its centre is a mean and needn't be a level. Weight in a distant band can pull a mark far out, and the centre too.", "Densities of states are of both spins, and are converged to about 5%, except beside narrow peaks and in dips. Those at the Fermi level are averaged over about 0.1 eV, so beside a steep edge they take in its tail.", "The rest of the states lies in shells that aren't named, such as most elements' outer s, or in no orbital, as between the atoms. Most metals' empty p shells aren't projected on, so their neighbours' counts and shares take in part of that weight.", "The d shell of La is wide enough to take in part of the neighbours' states, so its weight in the filled states and at the Fermi level can be too high.", "The f shell of La is empty in the free atom, so its count is mixed in from other states, and its weight in the filled states and at the Fermi level depends much on the projection."], "values": {"filled_shells": {"La 5d": {"electrons_per_atom": 2.6, "centre_eV": -2.83, "lower_mark_eV": -4.9, "upper_mark_eV": -0.8}, "La 4f": {"electrons_per_atom": 0.3, "centre_eV": -1.82, "lower_mark_eV": -3.4, "upper_mark_eV": -0.5}, "Zr 4d": {"electrons_per_atom": 2.9, "centre_eV": -3.11, "lower_mark_eV": -7.2, "upper_mark_eV": -0.5}, "Ni 3d": {"electrons_per_atom": 8.8, "centre_eV": -2.29, "lower_mark_eV": -4.2, "upper_mark_eV": -0.8}, "B 2p": {"electrons_per_atom": 2.8, "centre_eV": -4.85, "lower_mark_eV": -7.0, "upper_mark_eV": -1.6}}, "states_at_the_fermi_level_per_eV_per_atom": 0.46, "mean_states_per_eV_per_atom_in_ranges_from_the_fermi_level": {"−1.5 to 0 eV": 1.18, "−0.3 to 0 eV": 0.43, "0 to 0.3 eV": 0.63, "0 to 1.5 eV": 0.64}, "shares_at_the_fermi_level_percent": {"Ni 3d": 61, "Zr 4d": 13, "B 2p": 9, "La 5d": 5, "La 4f": 1, "the rest": 13}, "states_at_the_fermi_level_per_eV_per_atom_of_its_element": {"La 5d": 0.27, "La 4f": 0.034, "Zr 4d": 0.7, "Ni 3d": 0.41, "B 2p": 0.24}}, "structure": {"cell": {"a": 4.925, "c": 6.956}, "sites": [["La", "1a", 0, 0, 0], ["Zr", "1b", 0, 0, 0.5], ["Ni", "2c", "1/3", "2/3", 0], ["Ni", "6i", 0.5, 0, 0.2977], ["B", "2d", "1/3", "2/3", 0.5]], "relaxed_in": "r²SCAN", "starting_structure": "a calculated one, made by putting other elements into a structure from the Materials Project or the Crystallography Open Database and relaxing it with the learned potential PET-OMat"}, "ground_state": {"method": "r²SCAN", "program": "our DFT code", "energy_above_hull_meV_per_atom": 11, "magnetic_order": "none"}, "notes_on_the_results": {"notes": ["Within 1.5 eV of the Fermi level the density of states, per eV and atom and averaged over about 0.1 eV, is highest (1.91) at −0.65 eV. Within 1.5 eV of the Fermi level it is lowest (0.32) at +1.45 eV."]}, "run_times": {"this_property": ["Our DFT code, r²SCAN single point with density of states (12 atoms, 320 k-points, 2,560-point k-mesh for the density of states): 15 s on 16 vCPUs (AMD EPYC)."]}}